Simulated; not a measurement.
{"formula": "Ho3GaO6", "space_group": "Cmc2_1", "property": "lattice thermal conductivity", "of": {"temperature_K": 600}, "method": {"name": "the phonons' Boltzmann equation with three-phonon, four-phonon and isotope scattering, and wave-like tunnelling between branches, on forces from r²SCAN", "program": "Our DFT code, phono3py 4.13 and FourPhonon 1.3, with our own scripts for the force constants", "known_error": "In our test of r²SCAN near 300 K on 44 crystals that are bonded in three dimensions, it lay typically 13% above single crystals' measured values and 50% above polycrystals', and one in ten was off by a factor of 2."}, "notes": ["The conductivity is a mean over directions, for the perfect lattice as it is at 0 K, whether or not that survives to this temperature.", "The force constants were fitted to the forces in 70 randomly displaced supercells, with Born charges found by perturbation theory in our DFT code with r²SCAN.", "The strongest bonds set the cubic forces' share, which says little of a loosely held atom.", "The carriers' medians are weighted by the heat that each mode carries, and that of the free path needn't be the product of the other two. These medians follow whichever modes still carry the heat, so more scattering can raise them.", "Branches are counted from the lowest at each wavevector.", "The phonons' mesh has 270 wavevectors, and a listed mode's share of the heat is that of all its equivalent wavevectors together. The modes nearest Γ also stand for the longer waves that the mesh misses, so their shares, and those of the lowest frequencies, depend on the mesh.", "Tunnelling between branches is in the conductivity, and is left out of the shares of the heat and of the medians.", "The 4f levels of Ho, which scatter phonons and hold heat in a real crystal, are left out.", "An element's sites are numbered in the order in which the structure lists them.", "Wavevectors q are in the reciprocal axes of the conventional cell.", "Our tests of these vibrations against measurement had no crystal with a partly filled 4f shell in the core.", "The remaining notes are on the crystal's structure and ground state.", "Ho is calculated as trivalent, with its 4f electrons held in the core, so their moment and levels are left out. Its PAW file is pslibrary's, regenerated with an added f projector that was set by agreement with VASP.", "The gap in r²SCAN is usually too narrow, but the 4f levels that are left out, above all Pr's and Tb's, can really lie inside a wide gap, and make the real one narrower still."], "values": {"conductivity_W_per_m_K": 3.1, "conductivity_by_axis_W_per_m_K": {"a": 2.9, "b": 2.5, "c": 3.7}, "isotopically_pure_conductivity_W_per_m_K": 3.1, "conductivity_in_100_nm_grains_W_per_m_K": 2.3, "conductivity_by_axis_within_one_100_nm_grain_W_per_m_K": {"a": 2.2, "b": 2.0, "c": 2.8}, "frequency_below_which_heat_is_carried_in_100_nm_grains_cm-1": {"50%": 60, "90%": 193}, "percent_of_heat_by_the_lowest_three_branches_in_100_nm_grains": 68, "lattice_thermal_diffusivity_mm2_per_s": 1.0, "isochoric_heat_capacity_MJ_per_m3_K": 2.99, "heat_carriers": {"median_free_path_nm": 29, "median_speed_km_per_s": 2.7, "median_lifetime_ps": 9.2, "percent_of_heat_capacity_that_carries_half_the_heat": 0.47}, "frequency_below_which_heat_is_carried_cm-1": {"50%": 55, "90%": 153}, "percent_of_heat_by_frequency_cm-1": {"0 to 50": 46, "50 to 100": 36, "100 to 150": 8, "150 to 200": 3, "200 to 250": 1, "250 to 300": 1, "300 to 350": 1, "over 350": 4}, "percent_of_heat_by_branch": {"1": 19, "2": 31, "3": 26, "4": 4, "5": 2, "6": 1, "7 to 60": 17}, "modes_that_carry_the_most_heat": [{"branch": 3, "at": "q = (0, 0, 1/9)", "equivalent_wavevectors": 2, "frequency_cm-1": 43, "speed_km_per_s": 6.1, "lifetime_ps": 26, "percent_of_heat": 6.4}, {"branch": 3, "at": "q = (1/5, 0, 0)", "equivalent_wavevectors": 2, "frequency_cm-1": 43, "speed_km_per_s": 5.6, "lifetime_ps": 19, "percent_of_heat": 4.6}, {"branch": 2, "at": "q = (1/5, 0, 1/9)", "equivalent_wavevectors": 4, "frequency_cm-1": 35, "speed_km_per_s": 3.3, "lifetime_ps": 28, "percent_of_heat": 3.9}, {"branch": 3, "at": "q = (1/5, 0, 1/9)", "equivalent_wavevectors": 4, "frequency_cm-1": 55, "speed_km_per_s": 5.1, "lifetime_ps": 10.0, "percent_of_heat": 3.4}, {"branch": 2, "at": "q = (1/5, 1/3, 0)", "equivalent_wavevectors": 4, "frequency_cm-1": 40, "speed_km_per_s": 3.1, "lifetime_ps": 20, "percent_of_heat": 3.1}, {"branch": 3, "at": "q = (0, 1/3, 0)", "equivalent_wavevectors": 2, "frequency_cm-1": 56, "speed_km_per_s": 5.3, "lifetime_ps": 9.8, "percent_of_heat": 3.0}, {"branch": 3, "at": "q = (0, 1/3, 1/9)", "equivalent_wavevectors": 4, "frequency_cm-1": 65, "speed_km_per_s": 5.0, "lifetime_ps": 6.6, "percent_of_heat": 2.8}, {"branch": 2, "at": "q = (1/5, 1/3, 1/9)", "equivalent_wavevectors": 8, "frequency_cm-1": 44, "speed_km_per_s": 2.8, "lifetime_ps": 12, "percent_of_heat": 2.7}], "heat_capacity_weighted_anharmonic_linewidth_percent_of_frequency": 4.0, "cubic_forces_at_classical_thermal_displacements_percent_of_harmonic": 22, "four_phonon_percent_of_heat_carrying_phonons_scattering": 10, "tunnelling_percent_of_conductivity": 17}, "structure": {"cell": {"a": 8.776, "b": 10.999, "c": 5.372}, "sites": [["Ho", "4a", 0, 0.102, 0], ["Ho", "8b", 0.1929, 0.3949, 0.0484], ["Ga", "4a", 0, 0.3067, 0.5787], ["O", "4a", 0, 0.284, 0.2409], ["O", "4a", 0, 0.4614, 0.7228], ["O", "8b", 0.1585, 0.236, 0.7585], ["O", "8b", 0.1604, 0.0169, 0.2749]], "relaxed_in": "r²SCAN", "starting_structure": "a measured one from the Crystallography Open Database"}, "ground_state": {"method": "r²SCAN", "program": "our DFT code", "energy_above_hull_meV_per_atom": 0, "magnetic_order_without_4f_moments": "none"}, "notes_on_the_results": {"notes": ["The conductivity would be 10% higher without four-phonon scattering, and unchanged in the relaxation-time approximation.", "Our own correction for the longest sound waves, which phono3py's mesh samples poorly, gives 15% of the conductivity.", "The grains' walls are taken to scatter every phonon. The conductivity in grains includes 0.53 W/(m K) of tunnelling, which was calculated again with the walls' scattering added to the modes' widths. The values by axis within one grain include tunnelling.", "Tunnelling isn't calculated again for the mean values without four-phonon scattering and with one isotope of each element, but is held at 0.52 W/(m K).", "By the fitted force constants, the lowest optical mode at Γ is 76 cm⁻¹, with 81% of its kinetic energy on Ho (64% on Ho2 and 17% on Ho1) and 13% on Ga; and the lowest mode of the waves that double the cell, at q = (1/2, 1/2, 0), is 61 cm⁻¹, moving the atoms mostly along c, with 85% of its kinetic energy on Ho (43% on Ho2 and 42% on Ho1). A mode can be low because its atoms are heavy, so these shares needn't show which atom is held most loosely.", "A separate calculation of its harmonic spectrum, by frozen waves, found no imaginary mode at its own wavevectors."]}, "run_times": {"this_property": ["Drawing of randomly displaced supercells: 3 s on 4 vCPUs (AMD EPYC).", "Our DFT code, r²SCAN single point, 35 runs: from 18 s (100 atoms, 2 k-points) to 4.4 min (100 atoms, 2×2×2 k-mesh) on 4 vCPUs, summing to 26 min.", "Our DFT code, r²SCAN single point, 38 runs: from 8 s (100 atoms, 2 k-points) to 57 s (100 atoms, 2×2×2 k-mesh) on 16 vCPUs, summing to 10 min.", "Our DFT code, r²SCAN single point (100 atoms, 2×2×2 k-mesh): 3 s on one H100 GPU.", "Our DFT code, r²SCAN DFPT permittivity and Born charges with their ground state (20 atoms, 48 k-points, 96-point k-mesh for the field's response in a reduced basis): 2.3 min on 16 vCPUs (AMD EPYC).", "phono3py and FourPhonon, phonon Boltzmann transport with three-phonon scattering and randomly sampled four-phonon processes, after a fit of force constants to given forces (20 atoms, 270 three-phonon q-points): 5.2 min on 16 vCPUs (Intel Xeon).", "Together these used 6.5 vCPU-hours and 3 s of an H100."]}}